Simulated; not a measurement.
{"material": "Cmcm HfGe₂(010) on I4/mmm TiAl₃(001)", "family": "joints between two conductors", "design": {"substrate": "TiAl3", "film": "HfGe2", "fit": 1}, "method": "One abrupt interface between two stoichiometric slabs in vacuum, at 0 K, with the film strained to the substrate. Indices are on the axes of each space group's standard setting. Each crystal was relaxed beforehand in r²SCAN+rVV10 in VASP. The learned potential PET-MAD ranked its faces and endings, and with D3 chose the arrangement, and but for magnetic metals and some other magnets set the film's thinning and inner displacements and each slab's far face, which DFT holds as they are. r²SCAN+rVV10 in our DFT code (PAW, 480 eV, dipole correction) relaxed up to 6 Å on each side of the interface, and the same atoms of each slab alone, for up to three pairs of endings. The values are those of the pair with the highest work of separation less the cost of its two cuts, which is the potential's less what the bare slabs gain in DFT.", "check_against_measurements": {"summary": "The works were compared with published values for 30 pairs. The 6 pairs of solid elements, whose values rest on estimated surface energies, were 0.27 J/m² off (root mean square), but the 24 of a metal on a carbide, nitride or boride, mostly measured as liquid drops and then raised by 28% (the median by which the solid metals' calculated surface energies exceed their liquids' measured surface tensions), were 1.3 J/m² too high on average, and their differences hardly beat predicting none (1.15 against 1.26 J/m²). The work functions of 41 faces, nearly all of elements, were 0.31 eV off, and 0.11 eV too low on average. Works between other compounds, and the distance, are unchecked. About a fifth of the library was added after this comparison: most of its magnets, ordered alloys and semimetals, every crystal of over 24 atoms, and those with Pr, Nd or a noble gas.", "properties": {"work of separation": {"bar": "missed, with an error in a change of 1.18 J/m², against a bar of 0.45 and 1.44 for predicting no change", "least_change_taken_as_resolved": "1.45 J/m²"}, "contact potential": {"bar": "missed, with an error in a change of 0.41 eV, against a bar of 0.30 and 0.82 for predicting no change", "least_change_taken_as_resolved": "0.45 eV"}}}, "warnings": ["Nothing tests how far the two crystals would react in time, or whether this interface could be grown. Other faces, endings or oxygen contents can give very different values."], "substrate": {"formula": "TiAl3", "space_group": "I4/mmm", "lattice_lengths_A": [3.816, 3.816, 8.548], "face": "(001)", "cells_in_the_ending": 1, "outer_planes_before_relaxing": "TiAl, Al₂ at 2.1 Å", "on_the_relaxed_bare_face": "each element's outermost atom lies at a depth of 0.0 Å for Al and 0.1 Å for Ti", "bare_work_function_eV": 4.35}, "film": {"formula": "HfGe2", "space_group": "Cmcm", "lattice_lengths_A": [3.78, 14.938, 3.733], "face": "(010)", "cells_in_the_ending": 1, "outer_planes_before_relaxing": "Ge₂, Hf at 2.2 Å, Ge at 2.9 Å", "on_the_relaxed_bare_face": "each element's outermost atom lies at a depth of 0.0 Å for Ge and 2.5 Å for Hf", "note": "The lattice lengths are the unstrained crystal's, and the bare levels the strained film's.", "bare_work_function_eV": 5.18}, "fit": "1 cell of HfGe₂(010) on 1 of TiAl₃(001), with [100] along [100], in 14.6 Å² and 24 atoms; the film is strained by +2.2% and +0.9% in the plane and −1.2% along its normal", "values": {"work_of_separation_J_per_m2": 4.07, "shortest_distance_across_A": 2.74, "contact_potential_eV": 0.83}, "standard_errors": {}, "definitions": {"work_of_separation_J_per_m2": "The energy to part the interface into two relaxed slabs, with the film still strained.", "shortest_distance_across_A": "The shortest distance between an atom of the substrate and one of the film.", "contact_potential_eV": "The film's work function less the substrate's, on the bare faces that join."}, "search": ["the learned potential PET-MAD, with D3's dispersion, relaxed 32 placings of 4 pairs of endings, and has a work of separation of 3.92 J/m² for this one", "TiAl₃ ends, before relaxing and in one cell of its face, in TiAl, Al₂ at 2.1 Å", "HfGe₂ ends, before relaxing and in one cell of its face, in Ge₂, Hf at 2.2 Å, Ge at 2.9 Å"], "other_endings": ["in the same DFT with HfGe₂ ending in Hf, Ge at 0.7 Å, Ge at 2.5 Å, which ranks 0.59 J/m² behind: contact potential −0.50 eV and work of separation 3.54 J/m², with a bare work function of 3.85 eV for HfGe₂ and Ge–Al nearest across (its joined cell's furthest atom, of Ge, moved 0.92 Å)", "in the same DFT with TiAl₃ ending in Al₂, TiAl at 2.1 Å and HfGe₂ ending in Hf, Ge at 0.7 Å, Ge at 2.5 Å, which ranks 0.64 J/m² behind: contact potential −0.39 eV and work of separation 3.46 J/m², with a bare work function of 4.24 eV for TiAl₃, a bare work function of 3.85 eV for HfGe₂ and Hf–Al nearest across (its joined cell's furthest atom, of Ge, moved 0.33 Å)"], "bonding": "shortest distance across 2.74 Å (Ge–Ti, the film's atom first); contacts within 1.17 times their covalent radii and 0.7 Å of both atoms' shortest: Ge–Ti 27.5 per nm² at 2.74–2.75 Å", "structure": {"cell_A": [[3.816, 0.0, 0.0], [0.0, 3.816, 0.0], [0.0, 0.0, 38.4]], "symbols": "Al Al Ti Al Al Al Ti Al Al Al Ti Al Hf Ge Ge Hf Ge Ge Hf Ge Ge Hf Ge Ge", "substrate_atoms": 12, "positions_from_the_learned_potential_A": [[1.91, 0.0, 6.73], [0.0, 1.91, 6.73], [0.0, 3.81, 8.77], [1.91, 1.91, 8.83], [3.82, 1.91, 10.92], [1.91, 0.0, 10.92], [1.91, 1.91, 13.05], [3.82, 3.81, 13.02], [1.91, 3.81, 15.15], [3.82, 1.91, 15.15], [0.0, 3.81, 17.36], [1.91, 1.91, 17.11], [0.0, 3.81, 31.48], [1.91, 1.9, 31.67], [1.91, 3.81, 29.51], [0.0, 1.9, 28.82], [1.91, 1.9, 26.7], [0.0, 3.81, 26.7], [1.91, 3.81, 24.56], [0.0, 1.91, 23.89], [3.82, 3.81, 22.15], [1.91, 1.91, 21.5], [0.0, 1.91, 19.34], [1.91, 3.82, 19.35]], "relaxed_positions_A": [[1.91, 0.0, 6.73], [0.0, 1.91, 6.73], [0.0, 3.81, 8.77], [1.91, 1.91, 8.83], [3.82, 1.91, 10.92], [1.91, 0.0, 10.92], [1.91, 1.91, 13.05], [3.82, 3.81, 13.01], [1.91, 3.81, 15.15], [3.82, 1.91, 15.15], [0.0, 3.82, 17.37], [1.91, 1.91, 17.09], [0.0, 3.81, 31.51], [1.91, 1.9, 31.69], [1.91, 3.81, 29.54], [0.0, 1.9, 28.85], [1.91, 1.91, 26.73], [0.0, 3.81, 26.73], [1.91, 3.82, 24.59], [0.0, 1.91, 23.92], [3.82, 3.82, 22.16], [1.91, 1.91, 21.52], [0.0, 1.91, 19.35], [1.91, 3.82, 19.35]], "largest_force_eV_per_A": 0.019}, "run_times": ["structure search with the learned potential PET-MAD and D3 (24 atoms): 92 s on 16 vCPUs (AMD EPYC).", "r²SCAN+rVV10 relaxation of a slab in our DFT code, 7 runs (12 to 24 atoms): 20 to 52 s each on 16 vCPUs (AMD EPYC, Intel Xeon).", "r²SCAN+rVV10 single point of a slab in our DFT code, 7 runs (12 to 24 atoms): 7 to 43 s each on 16 vCPUs (AMD EPYC, Intel Xeon)."]}